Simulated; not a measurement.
{"material": "amorphous SiO₂/largely crystalline HfO₂ with an oxide layer of Sm", "family": "dipole layers between amorphous silica and largely crystalline hafnia", "design": {"dopant": "Sm", "codopant": null, "share": 50}, "added_cations_1e14_per_cm2": {"Sm": 7.26}, "method": "Learned potentials made this structure. NEP89 quenched the two films, and PET-MAD relaxed them, and then, with every mass set to 25 u, melted the middle of the stack at 5000 K, held it at 3200 K for 4.5 ps, cooled it to 1400 K in 9 ps and then to 100 K, and relaxed it. r²SCAN in our DFT code at 500 eV (PAW, Γ point, dipole correction) then relaxed it for up to 12 steps, towards 0.12 eV/Å. Atoms tagged 0 stayed where the potentials put them, and those tagged 2 moved as one body. The undoped stacks' and crystalline oxides' values were calculated beforehand in our DFT code, with the same PAW files. A threshold shift is the vacuum step of a blank, which is the same stack with a layer of HfO₂, less this stack's. The learned potential is poor for open 4f shells, so it melted Y in place of Sm, and only the DFT relaxation tells the two apart. There Sm is trivalent, with its 4f electrons held in the core, so their levels are left out of the gap.", "check_against_measurements": "This method missed its check: for six elements, differences between mean shifts were 0.32 V off, where 0.25 was allowed and predicting no change gives 0.44. That supports a large change's direction, and not its size. The other quantities are unchecked. No measured shift was compared for Sm.", "limits": "There is no silicon channel, gate metal or fixed charge, and the layer was put at the interface by hand. The potentials have no explicit long-range electrostatics. PET-MAD's energies favour large dipoles more than r²SCAN's do, so it probably exaggerates differences between layers. The slab's free faces can set its gap. The melt's height is fixed by an assumed volume for each oxide, which the added thickness mostly repeats.", "note": "This is one small glass. Its step scatters from glass to glass by 0.6 to 1.2 V, depending on the layer, so only the mean of many is a prediction. A state's shares are as our DFT code divides it among the atoms, and another division would give other shares.", "caution": "Some of these results are doubtful; see the notes after them.", "zero_of_the_shifts": "The blank only adds HfO₂ to HfO₂, which should shift nothing, yet its vacuum step lies 0.26 ± 0.05 V from that of the stack with no layer, for an unknown cause. So the zero of these shifts is unsure by about that much, and those from the blank were mostly more negative than the measured ones.", "threshold_shift_of_all_cells_V": {"mean": -0.612, "standard_error": 0.08, "cells": 127, "mean_from_the_stack_with_no_layer": -0.344}, "r2SCAN": {"vacuum_step_hafnia_less_silica_eV": -1.04, "slab_gap_eV": 4.108, "highest_filled_state_shares": {"O": 0.94, "Si": 0.0, "Hf": 0.01, "Sm": 0.06}, "lowest_empty_state_shares": {"O": 0.39, "Si": 0.0, "Hf": 0.61, "Sm": 0.0}, "threshold_shift_V": -0.6, "largest_force_left_eV_per_angstrom": 0.628, "dopants": {"Sm": {"effective_coordination_number": 4.97, "oxygen_bond_angstrom": 2.309, "share_of_its_oxygens_on_Si": 0.28, "share_of_its_oxygens_on_Hf": 0.66}}, "Si_O_Si_bridges": 45, "oxygens_on_one_Si": 6, "O_O_bonds": 0}, "HSE06_on_that_structure": {"vacuum_step_hafnia_less_silica_eV": -1.132, "slab_gap_eV": 5.083}, "structure_from_the_learned_potentials": {"cell_angstrom": [10.5, 10.5, 29.0], "elements": "O O Si O Si O Si O O O O Si O Si O O Si O O O O O O Si O O O O Si O O O Si Si Si O O Si O O Si O Si O O Si Si O O Si O Si Si O Si Si O O O O O O O O O O O Si O O Si Si O O Hf Hf O O O Hf Hf O O O O Hf Hf O Hf O Hf Hf O O O O O O O Hf Hf O O O O O O O O O Hf Hf O O O Hf Hf O O Hf O Hf O O O O Hf O Hf Hf O Hf Hf O O O O O Hf O Hf O O O O Sm O Sm Sm O O O O O O O Sm O Sm Sm O Sm O Sm", "tags": "00001100111011010101000000110000100001011011001110101111010001100100101011122122111212212221211121221111211112211212122221222111222112221212122111111111111111111111", "positions_angstrom": [[2.664, 7.051, 7.29], [5.564, 3.476, 7.762], [6.219, 0.589, 6.792], [2.446, 10.055, 8.702], [4.031, 4.529, 12.636], [6.552, 9.908, 9.73], [6.163, 3.412, 6.261], [1.375, 8.033, 5.257], [8.304, 9.134, 11.398], [7.105, 7.134, 9.997], [0.186, 7.605, 12.079], [8.824, 4.387, 7.079], [3.995, 4.786, 14.2], [5.204, 2.38, 11.22], [7.292, 1.156, 7.904], [0.801, 5.345, 10.948], [5.41, 6.345, 5.768], [4.087, 7.163, 9.612], [6.736, 7.254, 5.458], [0.192, 9.802, 10.117], [0.376, 8.959, 7.509], [8.032, 5.595, 7.759], [9.531, 3.603, 8.319], [0.558, 3.048, 8.341], [3.46, 4.846, 8.34], [6.916, 9.828, 6.057], [8.546, 2.477, 13.823], [6.555, 1.983, 10.432], [0.179, 8.973, 5.91], [4.008, 6.889, 5.074], [3.392, 2.081, 8.362], [5.607, 4.732, 5.444], [1.196, 3.822, 11.311], [7.649, 8.38, 6.249], [3.836, 6.4, 8.217], [9.908, 4.815, 5.939], [5.872, 1.86, 5.795], [9.46, 10.292, 11.04], [5.21, 6.528, 7.366], [1.415, 7.675, 9.657], [9.987, 1.934, 13.336], [7.77, 8.082, 7.86], [4.241, 7.302, 11.215], [9.573, 6.782, 9.607], [9.162, 8.438, 5.612], [3.307, 0.58, 7.739], [8.182, 6.835, 8.807], [9.929, 0.504, 12.419], [0.247, 3.044, 12.376], [0.934, 4.253, 5.833], [2.663, 3.883, 12.038], [4.21, 3.451, 8.625], [7.265, 0.869, 9.502], [4.45, 1.108, 11.772], [1.121, 9.121, 8.962], [6.939, 8.616, 10.64], [0.987, 2.714, 5.212], [4.495, 3.41, 10.195], [1.383, 4.032, 7.362], [1.86, 5.415, 5.2], [4.829, 0.07, 7.488], [1.13, 3.025, 9.867], [8.765, 0.869, 10.056], [2.594, 0.757, 6.284], [7.766, 3.491, 6.28], [0.323, 1.44, 14.666], [0.278, 0.039, 5.404], [2.464, 6.873, 5.67], [4.493, 5.837, 11.814], [0.528, 1.597, 7.593], [0.357, 6.888, 10.655], [1.073, 1.298, 6.063], [5.882, 3.698, 16.186], [4.859, 7.052, 16.562], [8.98, 5.34, 19.719], [2.459, 8.718, 23.506], [0.989, 8.721, 22.112], [10.128, 1.53, 18.13], [8.96, 8.729, 21.905], [2.461, 1.716, 23.505], [8.83, 8.654, 19.8], [10.175, 10.443, 20.283], [10.203, 6.968, 20.204], [1.314, 10.469, 23.926], [7.284, 4.87, 18.79], [2.46, 5.214, 23.503], [10.377, 3.467, 22.39], [2.056, 3.49, 16.52], [7.714, 5.219, 23.49], [3.758, 6.966, 23.875], [5.123, 6.968, 22.4], [3.536, 1.693, 19.78], [3.757, 10.467, 23.881], [10.0, 8.878, 18.18], [4.773, 5.108, 18.209], [7.602, 7.099, 19.856], [8.96, 1.718, 21.908], [7.685, 10.271, 19.508], [0.992, 5.216, 22.107], [5.121, 10.468, 22.402], [3.574, 5.07, 19.827], [7.377, 2.026, 18.522], [4.952, 0.098, 20.24], [2.279, 8.472, 18.581], [3.706, 8.722, 21.92], [7.312, 10.31, 16.568], [7.629, 7.251, 17.129], [4.875, 3.47, 20.237], [5.488, 8.721, 18.588], [6.235, 8.719, 22.106], [5.124, 3.467, 22.399], [1.08, 3.53, 18.249], [9.817, 3.437, 20.172], [6.238, 1.716, 22.113], [9.5, 8.806, 14.912], [10.379, 6.968, 22.388], [3.835, 8.872, 19.811], [9.01, 6.971, 23.858], [6.567, 10.466, 23.924], [7.712, 8.719, 23.491], [8.963, 5.22, 21.905], [6.192, 6.794, 18.286], [1.313, 3.468, 23.926], [9.009, 10.471, 23.868], [3.71, 1.715, 21.919], [2.214, 5.47, 18.354], [1.063, 10.3, 18.668], [1.09, 10.182, 16.634], [7.715, 1.717, 23.496], [10.375, 10.471, 22.393], [3.758, 3.464, 23.875], [6.122, 0.127, 18.078], [8.894, 1.552, 19.705], [6.238, 5.219, 22.105], [6.568, 3.472, 23.921], [1.316, 6.965, 23.921], [4.525, 6.916, 20.217], [9.008, 3.47, 23.861], [3.839, 8.644, 15.84], [3.709, 5.214, 21.919], [6.022, 3.441, 18.111], [0.991, 1.719, 22.11], [6.569, 6.97, 23.919], [4.819, 1.8, 18.199], [7.412, 5.939, 14.291], [2.353, 1.208, 15.949], [2.702, 9.808, 14.391], [3.572, 5.222, 16.241], [7.353, 7.866, 15.128], [2.47, 10.457, 20.14], [2.075, 7.277, 15.732], [5.584, 8.322, 11.538], [2.282, 3.432, 19.905], [2.135, 1.548, 18.219], [4.149, 10.284, 16.837], [10.171, 5.077, 18.091], [9.456, 0.132, 16.11], [5.308, 8.833, 14.493], [4.254, 9.777, 12.83], [0.815, 7.085, 17.683], [3.127, 8.122, 12.018], [0.895, 8.416, 13.944], [5.356, 3.453, 12.503], [6.904, 3.973, 14.285]]}, "structure_after_r2SCAN": {"cell_angstrom": [10.5, 10.5, 29.0], "elements": "O O Si O Si O Si O O O O Si O Si O O Si O O O O O O Si O O O O Si O O O Si Si Si O O Si O O Si O Si O O Si Si O O Si O Si Si O Si Si O O O O O O O O O O O Si O O Si Si O O Hf Hf O O O Hf Hf O O O O Hf Hf O Hf O Hf Hf O O O O O O O Hf Hf O O O O O O O O O Hf Hf O O O Hf Hf O O Hf O Hf O O O O Hf O Hf Hf O Hf Hf O O O O O Hf O Hf O O O O Sm O Sm Sm O O O O O O O Sm O Sm Sm O Sm O Sm", "tags": "00001100111011010101000000110000100001011011001110101111010001100100101011122122111212212221211121221111211112211212122221222111222112221212122111111111111111111111", "positions_angstrom": [[2.664, 7.051, 7.29], [5.564, 3.476, 7.762], [6.219, 0.589, 6.792], [2.446, 10.055, 8.702], [3.956, 4.456, 12.592], [6.512, 9.874, 9.73], [6.163, 3.412, 6.261], [1.375, 8.033, 5.257], [8.294, 9.069, 11.331], [7.091, 7.077, 9.971], [0.159, 7.683, 12.003], [8.824, 4.387, 7.079], [3.844, 4.711, 14.138], [5.143, 2.377, 11.144], [7.292, 1.156, 7.904], [0.757, 5.35, 10.948], [5.41, 6.345, 5.768], [4.101, 7.151, 9.611], [6.736, 7.254, 5.458], [0.192, 9.779, 10.042], [0.376, 8.959, 7.509], [8.032, 5.595, 7.759], [9.531, 3.603, 8.319], [0.558, 3.048, 8.341], [3.46, 4.846, 8.34], [6.916, 9.828, 6.057], [8.615, 2.122, 13.881], [6.536, 1.941, 10.453], [0.179, 8.973, 5.91], [4.008, 6.889, 5.074], [3.392, 2.081, 8.362], [5.607, 4.732, 5.444], [1.134, 3.816, 11.266], [7.649, 8.38, 6.249], [3.836, 6.4, 8.217], [9.908, 4.815, 5.939], [5.872, 1.86, 5.795], [9.453, 10.194, 10.962], [5.21, 6.528, 7.366], [1.436, 7.644, 9.623], [10.052, 1.822, 13.198], [7.77, 8.082, 7.86], [4.238, 7.252, 11.218], [9.582, 6.794, 9.569], [9.162, 8.438, 5.612], [3.307, 0.58, 7.739], [8.184, 6.829, 8.793], [10.004, 0.346, 12.349], [0.073, 3.029, 12.225], [0.934, 4.253, 5.833], [2.59, 3.807, 11.987], [4.21, 3.451, 8.625], [7.24, 0.834, 9.502], [4.27, 1.146, 11.502], [1.149, 9.09, 8.933], [6.913, 8.557, 10.612], [0.987, 2.714, 5.212], [4.552, 3.503, 10.17], [1.383, 4.032, 7.362], [1.86, 5.415, 5.2], [4.829, 0.07, 7.488], [1.139, 3.014, 9.842], [8.739, 0.827, 10.066], [2.594, 0.757, 6.284], [7.766, 3.491, 6.28], [0.518, 1.409, 14.398], [0.278, 0.039, 5.404], [2.464, 6.873, 5.67], [4.462, 5.774, 11.804], [0.528, 1.597, 7.593], [0.351, 6.901, 10.629], [1.073, 1.298, 6.063], [5.97, 3.445, 15.906], [4.773, 7.148, 16.429], [8.533, 5.384, 19.384], [2.08, 8.778, 23.122], [0.61, 8.781, 21.728], [9.618, 1.715, 17.739], [8.581, 8.79, 21.521], [2.082, 1.776, 23.121], [8.26, 8.59, 19.374], [9.798, 10.523, 19.932], [9.76, 7.042, 19.72], [0.935, 10.53, 23.543], [6.813, 4.88, 18.555], [2.082, 5.274, 23.119], [9.998, 3.528, 22.006], [1.611, 3.585, 16.289], [7.335, 5.28, 23.106], [3.38, 7.027, 23.492], [4.744, 7.029, 22.016], [3.103, 1.777, 19.44], [3.378, 10.528, 23.497], [9.565, 9.101, 17.86], [4.324, 5.092, 17.834], [7.102, 6.994, 19.962], [8.581, 1.779, 21.524], [7.31, 10.344, 19.358], [0.613, 5.277, 21.723], [4.742, 10.529, 22.019], [3.117, 5.106, 19.472], [6.816, 2.029, 18.482], [4.571, 0.242, 19.853], [1.775, 8.441, 18.407], [3.327, 8.783, 21.536], [6.951, 10.348, 16.449], [7.592, 7.454, 17.549], [4.445, 3.498, 19.87], [5.379, 8.744, 18.563], [5.857, 8.78, 21.723], [4.746, 3.528, 22.016], [0.58, 3.595, 18.007], [9.472, 3.507, 19.817], [5.859, 1.777, 21.729], [9.239, 8.856, 14.903], [10.0, 7.029, 22.005], [3.459, 8.957, 19.392], [8.632, 7.032, 23.474], [6.189, 10.527, 23.541], [7.334, 8.78, 23.108], [8.585, 5.281, 21.521], [5.799, 6.78, 18.299], [0.934, 3.529, 23.543], [8.63, 10.532, 23.484], [3.331, 1.776, 21.535], [1.707, 5.548, 18.108], [0.688, 10.271, 18.384], [0.82, 10.234, 16.358], [7.336, 1.778, 23.112], [9.996, 10.532, 22.009], [3.379, 3.524, 23.492], [5.759, 0.204, 17.968], [8.518, 1.58, 19.414], [5.859, 5.28, 21.722], [6.19, 3.532, 23.537], [0.937, 7.026, 23.537], [4.149, 6.938, 19.791], [8.629, 3.53, 23.477], [3.656, 8.671, 15.714], [3.331, 5.275, 21.536], [5.6, 3.45, 17.801], [0.613, 1.78, 21.727], [6.191, 7.031, 23.536], [4.253, 1.902, 17.689], [7.43, 5.965, 14.443], [2.291, 1.341, 15.886], [2.706, 9.965, 14.329], [2.975, 5.422, 16.004], [7.14, 7.916, 15.336], [2.129, 10.502, 19.823], [1.913, 7.432, 15.501], [5.6, 8.236, 11.546], [1.851, 3.501, 19.638], [1.595, 1.64, 18.032], [3.742, 10.001, 17.155], [9.665, 5.076, 17.704], [9.086, 0.426, 15.854], [5.22, 8.975, 14.493], [4.226, 9.844, 12.719], [0.169, 7.189, 17.368], [3.122, 8.087, 11.986], [0.67, 8.81, 13.869], [5.27, 3.365, 12.484], [7.017, 3.934, 14.125]]}, "notes_on_the_results": {"known_limit": "Where our DFT code holds a lanthanide's 4f shell in the core, it uses pslibrary's PAW files with an added f projector. That projector was set by agreement with VASP, so a repeat in VASP isn't wholly independent. "}, "run_times": ["melt and quench of 2 cells with the learned potential PET-MAD, 64 runs (164 atoms): 2,172 to 5,386 s each on 4 vCPUs (AMD EPYC, Intel Xeon).", "r²SCAN relaxation in our DFT code, 128 runs (164 atoms): 154 to 1,190 s each on 16 vCPUs (AMD EPYC, Intel Xeon).", "HSE06 single point in our DFT code, 4 runs (164 atoms): 457 to 624 s each on 16 vCPUs (AMD EPYC)."]}